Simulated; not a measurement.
{"formula": "Ca2BiScO6", "space_group": "P2_1/c", "property": "vacancy", "of": {"defect": "Ca vacancy", "charge": 0}, "method": {"name": "r²SCAN supercell, relaxed in a fixed cell", "program": "dft", "known_error": "In 25 pure metals the vacancy's energy was 0.3 eV from the measured one on average and up to 1.1 eV off, and five vacancies other than O's in compounds with a gap were 0.2 to 1.1 eV too low; no alloy or metallic compound was checked, and of magnetic compounds only two oxides, whose O vacancies were 0.3 and 0.9 eV too high."}, "notes": ["It is in a supercell of 80 atoms that repeats every 11.1 Å.", "In the compound the chemical potential of Ca is at most its element's, and wherever it is lower, the vacancy costs less by as much.", "Only the neutral defect was calculated, though in a crystal with a gap a charged one may cost less.", "The values leave out spin–orbit coupling.", "The remaining notes are on the crystal's structure and ground state.", "The gap in r²SCAN is typically 20 to 30% too narrow, by our tests."], "caution": "Some of these results are doubtful; see the notes after them.", "values": {"formation_energy_with_its_atom_put_in_its_element_eV": 9.65, "element_as": "fcc Ca (space group Fm-3m)", "change_of_net_moment_muB": 0.0}, "structure": {"cell": {"a": 5.57, "b": 5.769, "c": 9.739, "beta": 124.76}, "sites": [["Ca", "4e", 0.2655, 0.0553, 0.7502], ["Bi", "2a", 0, 0, 0], ["Sc", "2d", 0.5, 0, 0.5], ["O", "4e", 0.1396, 0.0437, 0.2495], ["O", "4e", 0.2542, 0.7001, 0.0583], ["O", "4e", 0.3605, 0.2, 0.0573]], "relaxed_in": "r²SCAN", "starting_structure": "a calculated one from the Alexandria database"}, "ground_state": {"method": "r²SCAN", "program": "dft", "energy_above_hull_meV_per_atom": 0, "magnetic_order": "none"}, "notes_on_the_results": {"notes": ["With no atom moved, it would take 11.60 eV in a run without spin, and perhaps far less with spin.", "Relaxing moves the nearest atoms: 6 O by between 0.30 Å inwards and 0.27 Å outwards. That counts only the distance from the site, and the whole move is up to 0.85 Å. The distances that shorten by 0.4 Å or more, to under 3.6 Å, are 1 O–O from 3.08 to 1.47 Å, 1 Ca–O from 3.36 to 2.89 Å, 2 O–Sc from 4.08 to 3.42 Å, 2 Bi–O from 4.09 to 3.34 Å and 1 O–O from 4.26 to 3.56 Å.", "The crystal's gap in r²SCAN is 2.69 eV, and the vacancy leaves 2.0 electrons in it, about 0.4 eV above the valence band, and 2.0 empty states in it, about 2.4 eV above the valence band.", "A learned potential (PET-OMat) gave DFT its first guess. It also pushed the atoms around this vacancy to look for other minima, and the lowest that it reached in that way led DFT to the form that counts. Such a search can miss a still lower one. Four further starting structures for DFT had a new bond between two of the vacancy's anions. Those gave no clearly lower form. Also relaxed: the same site from its first guess, 0.56 eV higher (its largest move is O's 0.25 Å); the same site from a starting structure with bonded anions, 1.00 eV higher (its largest move is O's 1.08 Å, its shortest new contact is O–O at 1.48 Å and its highest filled level lies about 0.4 eV above the valence band); the same site from a starting structure with bonded anions, 1.41 eV higher (its largest move is O's 1.25 Å and its shortest new contact is O–O at 1.54 Å); the same site from a starting structure with bonded anions, 1.49 eV higher."]}, "run_times": {"this_property": ["The learned potential PET-OMat, relaxations of a supercell with a vacancy (79 atoms, 1 defect position): 56 s on 16 vCPUs (Intel Xeon).", "r²SCAN relaxation in a fixed cell, 8 runs (6 k-points): from 28 s (79 atoms, 5 steps) to 2.3 min (79 atoms, spin-polarised, 12 steps) on 16 vCPUs, summing to 6.3 min.", "r²SCAN single point, 15 runs (79 atoms): from 20 s (6 k-points) to 48 s (6 k-points, spin-polarised) on 16 vCPUs, summing to 9.1 min.", "r²SCAN single point, 2 runs (20 atoms): 14 s (24 k-points) and 17 s (64 k-points) on 4 vCPUs.", "Together these used 4.4 vCPU-hours.", "Its runs, timed or not, include those on the perfect crystal, but not any shared ones behind its element's energy."]}}